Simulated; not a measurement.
{"formula": "KGdZnSe3", "space_group": "Cmcm", "property": "band gap", "method": {"name": "HSE06, without phonons or spin–orbit coupling", "program": "dft", "known_error": "In our tests on 150 semiconductors to which it gave 1 to 4 eV, HSE06 missed the measured gap by 0.3 eV on average, and was up to about 1 eV too narrow in ionic ones."}, "notes": ["Whether the gap is direct is judged in the zone of the magnetic cell, which is twice as large as the crystal's primitive cell and folds its bands.", "HSE06 with spin–orbit coupling isn't set up here for magnets.", "The remaining notes are on the crystal's structure and ground state.", "r²SCAN+rVV10 can choose the wrong magnetic order, or give one to a crystal that really has none."], "values": {"band_gap_eV": 3.0, "gap_type": "indirect", "least_direct_gap_eV": 3.03, "band_gap_with_spin_orbit_eV": null}, "structure": {"cell": {"a": 4.128, "b": 14.38, "c": 10.968}, "sites": [["K", "4c", 0, 0.2537, 0.25], ["Gd", "4a", 0, 0, 0], ["Zn", "4c", 0, 0.5381, 0.25], ["Se", "4c", 0, 0.9339, 0.25], ["Se", "8f", 0, 0.3694, 0.5655]], "relaxed_in": "r²SCAN+rVV10", "starting_structure": "a calculated one from the Alexandria database"}, "ground_state": {"method": "r²SCAN+rVV10", "program": "dft", "energy_above_hull_meV_per_atom": 19, "band_gap_eV": 2.54, "magnetic_order": "antiferromagnetic"}, "run_times": {"this_property": ["HSE06 single point with band energies (24 atoms, 12 k-points, bands at 7 k-points, spin-polarised): 76 s on 32 vCPUs (Intel Xeon).", "PBEsol+U single point (24 atoms, 4 k-points, spin-polarised): 15 s on 4 vCPUs (Intel Xeon).", "HSE06 single point (24 atoms, 12 k-points, spin-polarised): 42 s on 32 vCPUs (Intel Xeon).", "Together these used 64 vCPU-minutes."]}}